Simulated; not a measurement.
{"formula": "Ra2LuMoO6", "space_group": "Immm", "property": "magnetic ordering temperature, exchange couplings and magnons", "method": {"name": "r²SCAN+U (U = 2.7 eV on Mo) fit to collinear orders' energies, with a classical Monte Carlo", "program": "The DFT code and UppASD 6.0.2", "known_error": "On oxides and fluorides with a U it was mostly too low, and came within a quarter of the measured ordering temperature for 7 of 9 in our first test but only 1 of 11 in a second, where it gave 0.1 to 2 times the measured one, and it was far too high for a ferromagnetic iodide."}, "notes": ["The couplings are from the energies of collinear orders, with the relaxed crystal held. 14 runs were made, in cells of up to 40 atoms. The k-meshes have 32 to 64 points.", "The magnons are from linear spin-wave theory without anisotropy.", "The Curie–Weiss temperature is much rougher than an ordering temperature, and can have the wrong sign where couplings compete.", "A coupling's neighbours are the number of such pairs that an atom of its first site has, on average.", "With the same couplings, quantum spins S would have mean-field and Curie–Weiss temperatures (S + 1)/S times as large as these classical ones.", "With a U the couplings and magnons may still be too strong. Classical spins order too low, which can hide that in the temperature.", "The values leave out spin–orbit coupling.", "The remaining notes are on the crystal's structure and ground state.", "Nearly all the compounds of Ra from which the hull is built are copies of like elements' compounds, so a missing competing phase is likelier than usual.", "The gap in r²SCAN+U may be too narrow, but a U on Mo or W can also open a gap in a crystal that is really a metal.", "r²SCAN+U can choose the wrong magnetic order, or give one to a crystal that really has none.", "A U can give moments to a compound with one d electron that really has none, as it does the metal SrVO₃, and VO₂, whose ions really pair.", "With a U, an order of the d orbitals can distort a crystal far more than it really does."], "caution": "Some of these results are doubtful; see the notes after them.", "values": {"neel_temperature_K": 7.3, "mean_field_temperature_K": 10, "curie_weiss_temperature_K": -15, "model_keeps_the_order": true, "magnon_bandwidth_meV": 6.5, "fastest_magnon_speed_km_per_s": 5.4, "slowest_magnon_speed_km_per_s": 1.2, "mean_spins_with_what_they_induce_μB": {"Mo": 1.0}, "chief_couplings": [{"pair": "Mo–Mo", "distance_Å": 5.91, "neighbours": 2, "spins": "opposed", "J_meV": -0.69}, {"pair": "Mo–Mo", "distance_Å": 5.97, "neighbours": 2, "spins": "parallel", "J_meV": -0.17}, {"pair": "Mo–Mo", "distance_Å": 5.97, "neighbours": 4, "spins": "opposed", "J_meV": -0.15}, {"pair": "Mo–Mo", "distance_Å": 5.97, "neighbours": 4, "spins": "parallel", "J_meV": -0.06}, {"pair": "Mo–Mo", "distance_Å": 8.4, "neighbours": 4, "spins": "opposed", "J_meV": -0.32}]}, "structure": {"cell": {"a": 5.908, "b": 5.971, "c": 8.48}, "sites": [["Ra", "4i", 0, 0, 0.2508], ["Lu", "2b", 0, 0.5, 0.5], ["Mo", "2d", 0.5, 0, 0.5], ["O", "4j", 0.5, 0, 0.2609], ["O", "8n", 0.233, 0.2626, 0]], "relaxed_in": "r²SCAN+U (U = 2.7 eV on Mo)", "starting_structure": "a guess, made by putting other elements into another crystal's structure, with its cell estimated from like compounds, by learned potentials and a fit to DFT's volumes"}, "ground_state": {"method": "r²SCAN+U", "program": "dft", "energy_above_hull_meV_per_atom": 0, "magnetic_order": "antiferromagnetic"}, "notes_on_the_results": {"notes": ["They are fitted to E = −Σ J e·e over pairs of unit vectors, so a positive J favours parallel spins. There are 5 couplings, out to 8.4 Å, which take in those of longer bonds. The fit misses the energies by 0.04 meV per spin, where those energies span 3.3 meV per spin. So large a misfit could hide weak couplings that matter, so the results are rough.", "All of one atom's couplings add up to: Mo +2.68 meV. In such a sum each counts as positive where it favours this order. In the model, parallel spins lie 3.3 meV per spin above this order, with the structure held.", "In the model this order is stable against every small turn, so no spiral, canting or other order lies lower.", "The remaining notes are on the crystal's structure and ground state.", "The crystal's relaxation began in space group Fm-3m with 10 atoms in the primitive cell, and didn't keep that symmetry."]}, "run_times": {"this_property": ["r²SCAN+U single point, 14 runs (spin-polarised): from 29 s (20 atoms, 64 k-points) to 4.6 min (40 atoms, 36 k-points) on 16 vCPUs (Intel Xeon), summing to 24 min.", "UppASD, classical Heisenberg Monte Carlo temperature scan with the model's ground state and spin waves (2 spins and 16 couplings per cell, supercells of some thousands of spins): 24 s on 16 vCPUs (AMD EPYC).", "Together these used 6.5 vCPU-hours."]}}